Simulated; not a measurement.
{"formula": "CoAuSb2", "space_group": "P-3m1", "property": "magnetic ordering temperature, exchange couplings and magnons", "method": {"name": "r²SCAN linear response, with a classical Monte Carlo", "program": "The DFT code and UppASD 6.0.2"}, "notes": ["The spins are turned slightly, with all the electrons free to relax, and the energy is mapped on E = −Σ J e·e over pairs of unit vectors, so a positive J favours parallel spins.", "The model leaves out anisotropy, which can hold a collinear order against a small gain.", "The Curie–Weiss temperature is much rougher than an ordering temperature, and can have the wrong sign where couplings compete.", "A coupling's neighbours are the number of such pairs that an atom of its first site has, on average.", "The values leave out spin–orbit coupling.", "The remaining notes are on the crystal's structure and ground state.", "r²SCAN puts the magnetic metals Cr, Fe and Co too low in energy beside many of their compounds, so one that has been made can seem unstable, most of all where that element is among its competing phases.", "r²SCAN can give a metal moments that are too large, or that the real one lacks, and can choose the wrong order."], "caution": "Some of these results are doubtful; see the notes after them.", "structure": {"cell": {"a": 4.12, "c": 5.422}, "sites": [["Co", "1a", 0, 0, 0], ["Au", "1b", 0, 0, 0.5], ["Sb", "2d", "1/3", "2/3", 0.1985]], "relaxed_in": "r²SCAN", "starting_structure": "a calculated one, made by putting other elements into a structure from the Materials Project or the Crystallography Open Database and relaxing it with the learned potential PET-OMat"}, "values": {"curie_temperature_K": null, "mean_field_temperature_K": null, "curie_weiss_temperature_K": 55, "model_keeps_the_order": false, "magnon_bandwidth_meV": null, "mean_spins_with_what_they_induce_μB": {"Co": 0.58}, "chief_couplings": [{"pair": "Co–Co", "distance_Å": 4.12, "neighbours": 6, "J_meV": 0.76}, {"pair": "Co–Co", "distance_Å": 5.42, "neighbours": 2, "J_meV": -0.2}, {"pair": "Co–Co", "distance_Å": 6.81, "neighbours": 12, "J_meV": -0.16}, {"pair": "Co–Co", "distance_Å": 7.14, "neighbours": 6, "J_meV": 0.38}, {"pair": "Co–Co", "distance_Å": 8.24, "neighbours": 6, "J_meV": 0.95}, {"pair": "Co–Co", "distance_Å": 8.96, "neighbours": 6, "J_meV": 0.7}, {"pair": "Co–Co", "distance_Å": 8.96, "neighbours": 6, "J_meV": 0.28}, {"pair": "Co–Co", "distance_Å": 12.17, "neighbours": 12, "J_meV": 0.25}, {"pair": "Co–Co", "distance_Å": 12.17, "neighbours": 12, "J_meV": 0.01}]}, "ground_state": {"method": "r²SCAN", "program": "dft", "energy_above_hull_meV_per_atom": 89, "magnetic_order": "ferromagnetic", "kind_of_order_is_decided_in_this_method": false}, "notes_on_the_results": {"notes": ["In this calculation it is a metal.", "All of one atom's couplings add up to: Co +14.2 meV. The model fades them out between 12 and 24 Å, and each sum is of the faded ones, though the chief couplings are given whole. Couplings that aren't listed change these sums markedly.", "Cooled in UppASD, the model ends in a spiral with a period of about 30 Å, 0.46 meV per spin below this order. That gain is 6.0% of the cooled state's energy. In that state the Co–Co pairs at 8.96 Å that are parallel in this order have a mean cosine of +0.42, and the Co–Co pairs at 11.60 Å that are parallel in this order have a mean cosine of −0.65.", "In a classical Monte Carlo (UppASD) the cooled state orders at 50 K, against 58 K in mean field. Since that state isn't the collinear order that was calculated, neither of its temperatures is given as a value. Couplings from small turns may not hold so far from the calculated order, so they suggest only that turning some spins would lower it. Moments this small change their size as they turn, which the model leaves out, so the temperatures may be wrong by a factor of two or more.", "The response is on a k-mesh of 1,152 points, with a smearing of 0.1 eV.", "A metal's distant couplings converge slowly. In our test on 142 metals of up to 16 atoms, by the force theorem, a k-mesh 1.5 times as fine, with the couplings faded out by 36 Å, changed the mean-field temperature by a median 1%. It changed those stiffnesses and magnon speeds that we would give as values by a median 3%, and one in ten by over 14%, and it reversed the order's stability against small turns in 9 of the metals.", "The remaining notes are on the crystal's structure and ground state.", "The magnetic order is undecided, since the lowest states are too close to rank with confidence."]}, "run_times": {"this_property": ["r²SCAN single point (4 atoms, 240 k-points, spin-polarised, light settings): 7 s on 4 vCPUs (Intel Xeon).", "r²SCAN single point with exchange couplings (4 atoms, 1,152 k-points, spin-polarised): 5.7 min on 4 vCPUs (Intel Xeon).", "UppASD, classical Heisenberg Monte Carlo temperature scan with the model's ground state (1 spin and 358 couplings per cell, supercells of some thousands of spins): 12 min on 2 vCPUs (AMD EPYC).", "Together these used 47 vCPU-minutes."]}}